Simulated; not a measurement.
{"formula": "Ti2Fe2Ir2GaAl", "space_group": "P-4m2", "property": "Bader charges", "method": {"name": "r²SCAN, with Bader's analysis of the density", "program": "our DFT code", "known_error": "In our tests on over 100 crystals, our DFT code's and VASP's mean charges of an element differed by 0.01 e in the median, and by about 0.3 e at most, in perchlorates, where our DFT code's match a calculation with all the electrons."}, "notes": ["A Bader charge is not an oxidation state: in a salt it's usually smaller, and in an alloy it also counts how the atoms share the space.", "Our own script averages the atoms' charges, and gives any maximum of the density on a bond between two like atoms of a non-metal or metalloid to those atoms.", "The values leave out spin–orbit coupling.", "The remaining notes are on the crystal's structure and ground state.", "r²SCAN puts the magnetic metals Cr, Fe and Co too low in energy beside many of their compounds, so one that has been made can seem unstable, most of all where that element is among its competing phases.", "In an intermetallic compound, boride, carbide or silicide of a transition metal, the gap in r²SCAN can be too wide as well as too narrow."], "values": {"mean_charges_e": {"Ti": 1.5, "Fe": -0.41, "Ir": -2.31, "Ga": 0.4, "Al": 2.07}, "mean_basin_volumes_Å3": {"Ti": 8.6, "Fe": 13.2, "Ir": 22.7, "Ga": 11.4, "Al": 5.0}}, "structure": {"cell": {"a": 4.207, "c": 5.952}, "sites": [["Ti", "1a", 0, 0, 0], ["Ti", "1c", 0.5, 0.5, 0.5], ["Fe", "2g", 0, 0.5, 0.2507], ["Ir", "2g", 0, 0.5, 0.7473], ["Ga", "1b", 0.5, 0.5, 0], ["Al", "1d", 0, 0, 0.5]], "relaxed_in": "r²SCAN", "starting_structure": "a calculated one from the Open Quantum Materials Database"}, "ground_state": {"method": "r²SCAN", "program": "our DFT code", "energy_above_hull_meV_per_atom": 23, "magnetic_order": "none"}, "run_times": {"this_property": ["Our DFT code, r²SCAN single point with Bader charges (8 atoms, 768 k-points): 34 s on 4 vCPUs (AMD EPYC)."]}}